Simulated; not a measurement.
{"formula": "Cu2ZnSnS4", "space_group": "I-42m", "property": "point defect", "of": {"defect": "Cu on Zn's site"}, "method": {"name": "HSE06 supercell at one k-point, with the atoms held where r²SCAN left them after a search in PBEsol, and corrected for its size", "program": "VASP 6.6.1, with our DFT code for the band gap and the permittivities, our DFT code for the step to the valence-band top, and pydefect 0.10.1 for the correction", "known_error": "This sort of defect wasn't checked systematically, but donors' levels deeper than 0.1 eV were 0.3 eV from measured ones on average, and anion vacancies' 0.5 eV. Any check of this hybrid's levels against measurement, here or in the notes, used r²SCAN's step from the supercell's highest filled level to the valence-band top. None was repeated with the hybrid's own step, which is used here. That step is calculated in our DFT code, and is taken to be the same in VASP."}, "notes": ["Charges from +1 to −3 were calculated, in a supercell of 48 atoms whose images lie 10.1 Å apart. There, at one mean-value k-point, away from Γ, VASP relaxed 14 defect structures with PBEsol, and then, with r²SCAN, the best at each charge that the defect held. A relaxation stops, often at its first step in the second functional, once it is predicted to gain under 4 meV more in the first or 8 meV in the second, and that gain is counted. One that runs out of steps may have up to 50 meV left. The size correction (after Kumagai and Oba) uses a static permittivity of 10.5 to 11.2 by axis, from our DFT code's perturbation theory with r²SCAN. That functional gives this crystal a direct gap of only 0.33 eV, so the permittivity is a rough one, from a coarse k-mesh that avoids the points of high symmetry.", "Where Cu has a partly filled d or f shell, its levels are less sure, since its structures and spins are r²SCAN's, and a hybrid too can misplace such a shell.", "Only the nearest neighbours are listed, so longer bonds may be left out.", "The remaining notes are on the crystal's structure and ground state.", "r²SCAN puts Cu's and Ag's filled d levels too high, so such a compound's gap is typically 0.6 to 1.1 eV too narrow, and can close."], "caution": "Some of these results are doubtful; see the notes after them.", "values": {"host_band_gap_eV": 1.16, "stable_charges": [0, -1], "transition_levels": [{"charges": "0/-1", "above_valence_band_eV": null, "below_conduction_band_eV": null}]}, "structure": {"cell": {"a": 5.404, "c": 10.855}, "sites": [["Cu", "4d", 0, 0.5, 0.25], ["Zn", "2a", 0, 0, 0], ["Sn", "2b", 0, 0, 0.5], ["S", "8i", 0.2424, 0.2424, 0.1328]], "relaxed_in": "r²SCAN", "starting_structure": "a calculated one from the Materials Project"}, "ground_state": {"method": "r²SCAN", "program": "our DFT code", "energy_above_hull_meV_per_atom": 5, "magnetic_order": "none"}, "notes_on_the_results": {"notes": ["VASP then ran HSE06 on three of the defect's structures and on the perfect cell, with the atoms held. Those are the states that were stable in r²SCAN or might become so, and the hybrid hasn't tested any other charge. The valence-band top is the perfect cell's highest level, moved by HSE06's own step from its k-point to the true top, and the gap of 1.2 eV is HSE06's by our DFT code. These values leave out spin–orbit coupling, which hardly changes the ground state's gap. The step from the perfect cell's highest filled level to the valence-band top is 0.37 eV, by two HSE06 runs in our DFT code on r²SCAN's structures: the perfect supercell at its one k-point, and the crystal's own cell on a k-mesh. Having only one k-point shifts that level, usually downwards through the exact exchange, and counting the step from it cancels that error.", "A carrier that is widely spread in r²SCAN isn't shown to be localised in the hybrid. In so small a cell its exchange with itself and the size correction then make its level too deep, so that isn't settled. In our tests such acceptors came out 0.15 to 0.35 eV deeper than measured.", "As the Fermi level rises through the gap, the defect's charge goes from 0 to −1. (0/−1) isn't settled, and came out 0.21 eV above the valence-band top and 0.95 eV below the conduction-band bottom. No positive state was found to be stable in the gap (though the crossing (+1/0) lies only 0.28 eV inside the valence band).", "Counting from the valence-band top, the study from r²SCAN's energies, in the same gap, has (0/−1) shallow, about 0.074 eV from the valence-band top by a hydrogen-like model. Not all of that study's levels are settled.", "At a charge of −1, it has 4 S at 2.29 Å, where Zn had 4 S at 2.35 Å. At a charge of 0, with one unpaired electron, it has 4 S at 2.29 Å, where Zn had 4 S at 2.35 Å.", "Another form of this crystal is 3 meV per atom lower, so this one may be unstable to a distortion that this supercell can't hold."]}, "run_times": {"this_property": ["Our DFT code, HSE06 single point with band energies (8 atoms, 5×5×5 k-mesh, bands at 1 k-point): 46 s on 16 vCPUs (AMD EPYC).", "Our DFT code, r²SCAN single point with band energies (8 atoms, 147 k-points, bands at 4 k-points): 7 s on 4 vCPUs (AMD EPYC).", "Our DFT code, r²SCAN DFPT permittivity and Born charges with their ground state (8 atoms, 75 k-points): 5.6 min on 4 vCPUs (AMD EPYC).", "Our DFT code, r²SCAN DFPT Γ-point phonons with their ground state (8 atoms, 75 k-points): 5.6 min on 16 vCPUs (AMD EPYC).", "pydefect, finite-size charge corrections, 17 runs: 2 to 3 s each on 4 vCPUs, summing to 37 s.", "Our DFT code, HSE06 single point of the perfect supercell for the step to the valence-band top (48 atoms, 1 k-point): 19 s on 16 vCPUs (Intel Xeon).", "Our DFT code, HSE06 single point with band edges for the step to the valence-band top (8 atoms, 125 k-points): 22 s on 16 vCPUs (Intel Xeon).", "Its runs, timed or not, include those on the perfect crystal, and the semilocal search for the defect's structures."]}}